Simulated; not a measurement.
{"formula": "SiO2", "space_group": "P3_221", "property": "a dopant's or impurity's charge states, levels and formation energy", "of": {"defect": "interstitial Al"}, "series": ["Guests between the atoms in SiO2 (P3_221)", "Al between the atoms in different crystals"], "results": {"r²SCAN": {"method": {"name": "r²SCAN supercell at one k-point, searched from several starting structures in PBEsol, with more supplied afterwards, corrected for its size, and set against HSE06's band edges, with the energies of the states that are stable or nearly so from a larger supercell of 162 atoms", "program": "VASP 6.6.1 for the supercells and the alignment of the band edges, and our DFT code for the host's permittivities, gap in HSE06 and competing phases, with our own scripts for the search, the relaxations and the size correction", "known_error": "As it's run here, against 10 measured levels of interstitials (all in Si or Ge), this method was 0.08 eV off on average, or 7% of the gap (18% at worst), where guessing mid-gap is 27% off. Any that it didn't find in the gap (2) count as at its edge. That passed our mark. The tests of the method as it's run here weren't blind: the calculation, and our rules for which values count, were refined after results on those cases had been seen, though nothing was fitted to them. Formation energies were checked only for 8 interstitial 3d metals in Si, and were 0.43 eV (16%) from measured ones on average, and mostly too low.", "formation_energies": "They are VASP's, all lowered by 0.05 eV, which is our DFT code's difference from it on single points at a charge of +1, each with its own elements. That is because VASP's PAW files here are lighter."}, "values": {"host_band_gap_in_HSE06_eV": 7.79, "stable_charges": [3, 1, 0, -1, -2], "transition_levels": [{"charges": "+3/+1", "above_valence_band_eV": 3.35, "below_conduction_band_eV": 4.45}, {"charges": "+1/0", "above_valence_band_eV": 5.35, "below_conduction_band_eV": 2.44}, {"charges": "0/-1", "above_valence_band_eV": 5.4, "below_conduction_band_eV": 2.39}, {"charges": "-1/-2", "above_valence_band_eV": 7.34, "below_conduction_band_eV": 0.46}], "formation_energy_with_fermi_level_at_valence_band_top_eV": {"+3": -6.7, "+2": -2.96, "+1": -0.01, "0": 5.34, "-1": 10.74, "-2": 18.08, "-3": 26.14}, "formation_energy_with_fermi_level_in_mid_gap_eV": 3.89, "growth_for_these_energies": {"favours_the_defect": "most", "chemical_potentials_from_elements_at_0_K_eV": {"Al": -1.5}, "in_equilibrium_with": ["elemental Si", "solid Al₂SiO₅ from the Materials Project"]}, "unpaired_electrons": {"+3": 0, "+1": 0, "0": 1, "-1": 0, "-2": 1}, "capture_of_a_carrier": {"charge_before": 3, "captures": "electron", "zero_phonon_line_eV": 4.05, "relaxation_energy_eV": 1.63, "mean_phonon_energy_meV": 41, "huang_rhys_factor": null, "classical_barrier_to_nonradiative_capture_eV": 0.89, "emission_peak_if_radiative_eV": 2.41, "emission_width_at_300_K_eV": 0.75}}, "bader_charges": {"method": "Bader's partition of r²SCAN's density in our DFT code, on VASP's structures and spins, in units of e. They are usually much smaller than formal charges.", "doubt": "For this defect, or for many in silicon, our DFT code warned of the partition, or left some electrons in basins without a nucleus. So all these charges may be far off.", "by_the_cell's_charge": {"+3": {"guest": 2.6, "nearest_neighbours": [{"element": "O", "count": 4, "in_the_perfect_crystal": -1.68}]}, "+1": {"guest": 2.59, "nearest_neighbours": [{"element": "O", "count": 4, "in_the_perfect_crystal": -1.68}]}, "0": {"guest": 2.6, "nearest_neighbours": [{"element": "O", "count": 4, "in_the_perfect_crystal": -1.68}]}, "−1": {"guest": 2.59, "nearest_neighbours": [{"element": "O", "count": 4, "in_the_perfect_crystal": -1.68}]}, "−2": {"guest": 2.6, "nearest_neighbours": [{"element": "O", "count": 4, "mean_charge": -1.69, "in_the_perfect_crystal": -1.68}]}}}, "second_code": {"method": "Our DFT code repeated the stable states in r²SCAN as single points on VASP's structures and spins, with its own PAW files and its own energies of the elements. It then searched each for a lower electronic state, with the spin free and the atoms held. The structures, the band edges, any change in a larger supercell and any hydrogen-like estimate are taken from the first calculation, so those aren't checked.", "levels_above_valence_band": {"(+3/+1)": {"VASP_eV": 3.35, "dft_eV": 3.38, "difference_as_percent_of_the_gap": 0.5}, "(+1/0)": {"VASP_eV": 5.35, "dft_eV": 5.34, "difference_as_percent_of_the_gap": -0.1}, "(0/−1)": {"VASP_eV": 5.4, "dft_eV": 5.42, "difference_as_percent_of_the_gap": 0.3}, "(−1/−2)": {"VASP_eV": 7.34, "dft_eV": 7.32, "difference_as_percent_of_the_gap": -0.3}}, "formation_energy_from_the_elements_in_mid_gap": {"VASP_eV": 2.44, "dft_eV": 2.39, "difference_as_percent": -2.2}, "search_by_charge": {"+3": "It found no state more than 0.05 eV lower.", "+1": "It found no state more than 0.05 eV lower.", "0": "It found no state more than 0.05 eV lower.", "−1": "It found no state more than 0.05 eV lower.", "−2": "It found no state more than 0.05 eV lower."}}, "g0w0": {"method": "Our DFT code ran G₀W₀ from r²SCAN, without spin–orbit coupling, on the host's own cell, with a k-mesh of 3×3×3, and on the defect's closed shells, with the supercell's 72 sites and one k-point. A closed shell's quasiparticle gives the level with the atoms held, and our own code corrects that for the cell's size, taking its charge as a point. VASP's energy of the relaxation that follows is added where an electron leaves, and subtracted where one arrives. A level that takes several electrons at once is the mean of its steps. These levels weren't converged in the cell's size or checked against measurements, and a d or f level can depend strongly on the functional from which G₀W₀ starts.", "host's_gap_eV": 9.7, "levels": {"(+3/+1)": {"r²SCAN's_level_as_percent_of_HSE06's_gap": 43, "G₀W₀'s_level_above_its_valence_band_eV": 4.32, "as_percent_of_its_gap": 45, "steps": [{"from_charge": 3, "to_charge": 2, "G₀W₀'s_level_with_the_atoms_held_eV": 6.45, "r²SCAN's_relaxation_energy_eV": 1.63, "change_in_a_larger_supercell_eV": 0.14}, {"from_charge": 1, "to_charge": 2, "G₀W₀'s_level_with_the_atoms_held_eV": 2.16, "r²SCAN's_relaxation_energy_eV": 1.82, "change_in_a_larger_supercell_eV": -0.3}]}, "(+1/0)": {"r²SCAN's_level_as_percent_of_HSE06's_gap": 69, "G₀W₀'s_level_above_its_valence_band_eV": 6.77, "as_percent_of_its_gap": 70, "steps": [{"from_charge": 1, "to_charge": 0, "G₀W₀'s_level_with_the_atoms_held_eV": 9.02, "r²SCAN's_relaxation_energy_eV": 2.38, "change_in_a_larger_supercell_eV": 0.13, "doubt": "The guest has a host atom's site at a charge of 0 but not at +1, so this relaxation energy includes that rearrangement."}]}, "(0/−1)": {"r²SCAN's_level_as_percent_of_HSE06's_gap": 69, "G₀W₀'s_level_above_its_valence_band_eV": 6.36, "as_percent_of_its_gap": 66, "steps": [{"from_charge": -1, "to_charge": 0, "G₀W₀'s_level_with_the_atoms_held_eV": 4.62, "r²SCAN's_relaxation_energy_eV": 1.71, "change_in_a_larger_supercell_eV": 0.03}]}, "(−1/−2)": {"r²SCAN's_level_as_percent_of_HSE06's_gap": 94, "no_value_in_G₀W₀": "Some of the charge went to a band."}}}}, "HSE06": {"method": {"name": "HSE06 supercell at one k-point, with the atoms relaxed from where r²SCAN left them after a search in PBEsol, and also from where the other hybrid did, and from the structures that were supplied afterwards, and corrected for its size, with r²SCAN's changes of energy in a larger supercell of 162 atoms", "program": "Our DFT code, after the semilocal runs in VASP 6.6.1, with our own scripts for the search, the relaxations and the size correction", "known_error": "As it's run here, against 9 measured levels of interstitials (all in Si or Ge), this method was 0.13 eV off on average, or 12% of the gap (28% at worst), where guessing mid-gap is 26% off. Any that it didn't find in the gap (2) count as at its edge. That missed our pass mark, since it lacked over a fifth of the levels. It gave no value for 1 more. The tests of the method as it's run here weren't blind: the calculation, and our rules for which values count, were refined after results on those cases had been seen, though nothing was fitted to them."}, "values": {"host_band_gap_eV": 7.82, "stable_charges": [3, 1, -1, -2], "further_charges_may_be_stable": true, "transition_levels": [{"charges": "+3/+1", "above_valence_band_eV": 3.35, "below_conduction_band_eV": 4.47}, {"charges": "+1/-1", "above_valence_band_eV": 5.38}, {"charges": "-1/-2", "above_valence_band_eV": 7.41, "below_conduction_band_eV": 0.41}]}}, "DD-RSH-CAM": {"method": {"name": "DD-RSH-CAM supercell at one k-point, with the atoms relaxed from where r²SCAN left them after a search in PBEsol, and also from where the other hybrid did, and from the structures that were supplied afterwards, and corrected for its size, with r²SCAN's changes of energy in a larger supercell of 162 atoms", "program": "Our DFT code, after the semilocal runs in VASP 6.6.1, with our own scripts for the search, the relaxations and the size correction", "known_error": "As it's run here, against 9 measured levels of interstitials (all in Si or Ge), this method was 0.23 eV off on average, or 20% of the gap (54% at worst), and mostly too high, where guessing mid-gap is 26% off. Any that it didn't find in the gap (2) count as at its edge. That missed our pass mark, since it lacked over a fifth of the levels. It gave no value for 1 more. The tests of the method as it's run here weren't blind: the calculation, and our rules for which values count, were refined after results on those cases had been seen, though nothing was fitted to them."}, "values": {"host_band_gap_eV": 10.96, "stable_charges": [3, 1, 0, -1, -2, -3], "transition_levels": [{"charges": "+3/+1", "above_valence_band_eV": 5.54, "below_conduction_band_eV": 5.43}, {"charges": "+1/0", "above_valence_band_eV": 7.33, "below_conduction_band_eV": 3.64}, {"charges": "0/-1", "above_valence_band_eV": 7.66, "below_conduction_band_eV": 3.31}, {"charges": "-1/-2", "above_valence_band_eV": 9.6, "below_conduction_band_eV": 1.37}, {"charges": "-2/-3", "above_valence_band_eV": 10.82, "below_conduction_band_eV": 0.15}]}}}, "formation_energy_from_the_elements_in_mid_gap": {"about": "The guest comes from its element at 0 K, and any atom that it replaces returns to its own, so no compound limits their chemical potentials. The Fermi level is in the middle of HSE06's gap, and each method has its own lowest charge there. The elements have r²SCAN's structures and magnetic orders in each method, but for weak moments and moves worth under 0.05 eV, and any change that r²SCAN found in a larger supercell is added in each, unless the notes on HSE06 say otherwise. Unless it's noted otherwise, the r²SCAN and rev-vdW-DF2 values are VASP's, shifted by our DFT code's difference from it on single points in r²SCAN. The HSE06 value comes from the same code and supercells as its levels, with no dispersion forces. The rev-vdW-DF2 value comes from single points in VASP on r²SCAN's structures and spins, at each charge within 0.5 eV of the lowest in r²SCAN. HSE06's and rev-vdW-DF2's formation energies haven't been checked against measurements.", "r²SCAN": {"program": "VASP, shifted towards our DFT code", "charge": 1, "energy_eV": 2.39}, "HSE06": {"program": "our DFT code", "charge": 1, "energy_eV": 2.56, "by_charge_with_fermi_level_at_valence_band_top_eV": {"+3": -8.06, "+1": -1.35, "−1": 9.4, "−2": 16.81}}, "rev-vdW-DF2": {"program": "VASP, shifted towards our DFT code", "charge": 1, "energy_eV": 1.91}, "agreement": {"on_the_sign": "they agree", "spread_eV": 0.65, "spread_as_percent_of_the_mean_size": 28}}, "explaining_quantities": {"about": "These are for the first supercell, and the charges that came out stable, except those whose energy is only an estimate. Each functional relaxes from the last one's structure, and stops once it's predicted to gain under 8 meV more (16 in r²SCAN, after its first step), so distances may be a few hundredths of an Å off its own minimum, or still the last one's. One k-point can split bonds that should be equal, by as much as 6% for a soft centre in a narrow gap, and so a splitting of that size doesn't show a real distortion. A guest's move off its site may be false too. Orbitals are Kohn–Sham ones at the supercell's one k-point, which misses the band edges, and count from that functional's own valence-band top with no correction for the cell's charge, so they aren't transition levels. The nearest atoms needn't all be bonded.", "host_band_edges_on_r²SCAN's_structure_with_the_mean_potentials_aligned": {"r²SCAN": {"valence_band_top_eV": 0.0, "conduction_band_bottom_eV": 6.6}, "HSE06": {"valence_band_top_eV": -0.89, "conduction_band_bottom_eV": 6.9}}, "host_static_permittivity_in_r²SCAN_principal_values": [4.4, 4.4, 4.6], "r²SCAN": {"moments_and_shares": "within VASP's atomic spheres", "by_charge": {"+3": {"nearest_atoms_Å": {"O": [1.8, 1.8, 1.81, 1.81]}, "largest_move_of_a_host_atom_Å": 0.32, "the_cell's_moment_μB": 0, "highest_filled_orbital": {"eV": -0.13, "percent_on_the_guest": 0}, "lowest_empty_orbital": {"eV": 5.53, "percent_on_the_guest": 22}}, "+1": {"nearest_atoms_Å": {"O": [1.68, 1.77, 1.84, 1.91]}, "largest_move_of_a_host_atom_Å": 1.56, "the_cell's_moment_μB": 0, "highest_filled_orbital": {"eV": 2.43, "percent_on_the_guest": 0}, "lowest_empty_orbital": {"eV": 6.67, "percent_on_the_guest": 10}}, "0": {"nearest_atoms_Å": {"O": [1.68, 1.69, 1.72, 1.88]}, "largest_move_of_a_host_atom_Å": 2.91, "the_cell's_moment_μB": 1, "moment_on_the_guest_μB": 0.0, "highest_filled_orbital": {"eV": 2.93, "percent_on_the_guest": 0}, "lowest_empty_orbital": {"eV": 5.01, "percent_on_the_guest": 0}}, "-1": {"nearest_atoms_Å": {"O": [1.69, 1.71, 1.86]}, "largest_move_of_a_host_atom_Å": 2.81, "the_cell's_moment_μB": 0, "highest_filled_orbital": {"eV": 3.3, "percent_on_the_guest": 0}, "lowest_empty_orbital": {"eV": 6.99, "percent_on_the_guest": 1}}, "-2": {"nearest_atoms_Å": {"O": [1.72, 1.72, 1.73, 1.74]}, "largest_move_of_a_host_atom_Å": 3.12, "the_cell's_moment_μB": 1, "moment_on_the_guest_μB": 0.0, "highest_filled_orbital": {"eV": 4.54, "percent_on_the_guest": 0}, "lowest_empty_orbital": {"eV": 6.28, "percent_on_the_guest": 0}}}}, "HSE06": {"moments_and_shares": "Hirshfeld's and Voronoi's, in our DFT code", "by_charge": {"+3": {"nearest_atoms_Å": {"O": [1.8, 1.8, 1.8, 1.81]}, "largest_move_of_a_host_atom_Å": 0.32, "the_cell's_moment_μB": 0, "highest_filled_orbital": {"eV": -0.14, "percent_on_the_guest": 0}, "lowest_empty_orbital": {"eV": 6.78, "percent_on_the_guest": 21}}, "+1": {"nearest_atoms_Å": {"O": [1.67, 1.77, 1.84, 1.9]}, "largest_move_of_a_host_atom_Å": 1.57, "the_cell's_moment_μB": 0, "highest_filled_orbital": {"eV": 2.74, "percent_on_the_guest": 1}, "lowest_empty_orbital": {"eV": 7.87, "percent_on_the_guest": 8}}, "-1": {"nearest_atoms_Å": {"O": [1.69, 1.86]}, "largest_move_of_a_host_atom_Å": 2.82, "the_cell's_moment_μB": 0, "highest_filled_orbital": {"eV": 3.67, "percent_on_the_guest": 0}, "lowest_empty_orbital": {"eV": 8.16, "percent_on_the_guest": 1}}, "-2": {"nearest_atoms_Å": {"O": [1.72, 1.73, 1.73, 1.74]}, "largest_move_of_a_host_atom_Å": 3.11, "the_cell's_moment_μB": 1, "moment_on_the_guest_μB": 0.01, "highest_filled_orbital": {"eV": 5.19, "percent_on_the_guest": 0}, "lowest_empty_orbital": {"eV": 7.48, "percent_on_the_guest": 0}}}}, "DD-RSH-CAM": {"moments_and_shares": "Hirshfeld's and Voronoi's, in our DFT code", "by_charge": {"+3": {"nearest_atoms_Å": {"O": [1.77, 1.77, 1.78, 1.78]}, "largest_move_of_a_host_atom_Å": 0.33, "the_cell's_moment_μB": 0, "highest_filled_orbital": {"eV": -0.14, "percent_on_the_guest": 0}, "lowest_empty_orbital": {"eV": 9.94, "percent_on_the_guest": 20}}, "+1": {"nearest_atoms_Å": {"O": [1.65, 1.79, 1.87, 1.92]}, "largest_move_of_a_host_atom_Å": 1.38, "the_cell's_moment_μB": 0, "highest_filled_orbital": {"eV": 3.73, "percent_on_the_guest": 1}, "lowest_empty_orbital": {"eV": 11.07, "percent_on_the_guest": 5}}, "0": {"nearest_atoms_Å": {"O": [1.67, 1.67, 1.69, 1.87]}, "largest_move_of_a_host_atom_Å": 2.88, "the_cell's_moment_μB": 1, "moment_on_the_guest_μB": 0.02, "highest_filled_orbital": {"eV": 4.22, "percent_on_the_guest": 0}, "lowest_empty_orbital": {"eV": 9.36, "percent_on_the_guest": 1}}, "-1": {"nearest_atoms_Å": {"O": [1.68, 1.69, 1.69, 1.83]}, "largest_move_of_a_host_atom_Å": 2.87, "the_cell's_moment_μB": 0, "highest_filled_orbital": {"eV": 5.19, "percent_on_the_guest": 1}, "lowest_empty_orbital": {"eV": 11.38, "percent_on_the_guest": 1}}, "-2": {"nearest_atoms_Å": {"O": [1.71, 1.71, 1.72]}, "largest_move_of_a_host_atom_Å": 3.18, "the_cell's_moment_μB": 1, "moment_on_the_guest_μB": 0.01, "highest_filled_orbital": {"eV": 6.35, "percent_on_the_guest": 0}, "lowest_empty_orbital": {"eV": 10.76, "percent_on_the_guest": 0}}, "-3": {"nearest_atoms_Å": {"O": [1.71, 1.71, 1.71, 1.72]}, "largest_move_of_a_host_atom_Å": 2.88, "the_cell's_moment_μB": 0, "highest_filled_orbital": {"eV": 5.95, "percent_on_the_guest": 0}, "lowest_empty_orbital": {"eV": 11.59, "percent_on_the_guest": 0}}}}}, "structure": {"host": {"relaxed_in": "r²SCAN", "relaxed_by": "our DFT code", "cell": {"a": 4.92, "c": 5.416}, "sites": [["Si", "3a", 0.4689, 0, "2/3"], ["O", "6c", 0.1439, 0.7308, 0.5489]], "starting_structure": "a measured one from the Crystallography Open Database"}, "defect_in_r²SCAN": {"supercell_vectors_Å": [[-4.92, -8.521, 0.0], [-9.839, 0.0, 0.0], [0.0, 0.0, -10.832]], "the_16_nearest_atoms_from_the_guest_by_charge_Å": {"+3": [["O", -1.55, -0.66, -0.63], ["O", 0.19, -1.65, 0.7], ["O", 1.27, 0.88, -0.94], ["O", 0.1, 1.5, 1.01], ["Si", -1.3, -2.21, 0.06], ["Si", 1.3, 2.29, 0.06], ["O", 1.26, -1.22, -2.33], ["Si", 2.35, -0.15, -1.83], ["Si", -1.33, 1.94, 1.91], ["O", -1.73, 0.49, 2.45], ["Si", -2.69, -0.07, -1.83], ["Si", 1.25, -2.34, 1.91], ["O", 3.25, -0.69, -0.63], ["O", -2.25, 2.45, 0.71], ["O", -1.72, 0.53, -2.94], ["O", 1.28, -1.2, 3.03]], "+1": [["O", -1.33, -1.02, -0.02], ["O", 0.49, 0.66, -1.57], ["O", -0.71, 1.66, 0.34], ["O", 1.3, -0.05, 1.4], ["O", 1.33, -2.06, -0.01], ["Si", -0.93, 2.07, -1.52], ["Si", 2.42, -1.24, 0.87], ["Si", -2.52, -1.37, 0.99], ["O", -2.07, 1.03, -2.05], ["Si", 0.03, 2.97, 1.04], ["Si", 1.38, 0.95, 2.8], ["Si", 1.56, 0.96, -2.79], ["O", 0.88, 2.37, 2.27], ["O", 3.43, -0.53, -0.11], ["O", -1.79, -1.96, 2.32], ["O", -3.39, -0.09, 1.46]], "0": [["O", -0.61, 1.13, -1.08], ["O", 1.65, 0.12, 0.33], ["O", -0.98, -0.36, 1.36], ["O", -0.25, -1.67, -0.83], ["Si", -1.78, -2.34, -0.34], ["Si", 2.55, -0.07, 1.63], ["Si", -2.51, -0.13, 1.79], ["Si", 0.92, -2.54, -1.66], ["Si", -1.63, 1.88, -2.03], ["O", -3.41, 0.28, 0.49], ["O", 1.98, -1.24, 2.59], ["O", 1.72, -1.58, -2.64], ["O", 2.28, 0.95, -2.57], ["O", -0.4, 2.63, 2.38], ["O", 1.84, -3.13, -0.5], ["O", 2.64, 1.34, 2.42]], "-1": [["O", -0.62, 1.11, -1.12], ["O", 1.68, 0.1, 0.26], ["O", -0.83, -0.15, 1.48], ["O", -0.34, -1.66, -0.76], ["Si", -1.94, -2.2, -0.13], ["Si", -2.46, -0.32, 1.6], ["Si", 2.51, -0.08, 1.61], ["Si", 0.8, -2.5, -1.63], ["Si", -1.65, 1.86, -2.04], ["O", 1.63, -1.52, -2.57], ["O", 1.92, -1.27, 2.53], ["O", -3.47, 0.34, 0.42], ["O", -0.51, 2.63, 2.35], ["O", 2.22, 1.01, -2.63], ["O", 1.74, -3.17, -0.52], ["O", 2.53, 1.31, 2.45]], "-2": [["O", -0.68, 1.38, -0.77], ["O", 1.67, 0.14, 0.42], ["O", -0.85, -0.29, 1.48], ["O", -0.09, -1.26, -1.21], ["Si", -2.44, -0.54, 1.66], ["Si", 2.49, -0.28, 1.7], ["Si", 0.81, -2.46, -1.69], ["Si", -1.68, 1.85, -1.89], ["Si", -2.17, -2.56, 0.06], ["O", 2.29, 0.69, -2.54], ["O", 1.88, -1.55, 2.51], ["O", -3.49, 0.16, 0.54], ["O", 1.68, -3.1, -0.47], ["O", -0.8, 2.55, 2.48], ["O", -2.64, 0.7, -2.52], ["O", 1.27, 3.32, 1.27]]}}}, "notes": {"on all the methods": ["Charges from +3 to −3 were calculated, in a supercell of 72 atoms whose images lie 9.8 Å apart. There, at one mean-value k-point, away from Γ, VASP relaxed 120 defect structures with PBEsol, and then, with r²SCAN, the best at each charge that the defect held. A relaxation stops, often at its first step in the second functional, once it is predicted to gain under 4 meV more in the first or 8 meV in the second (16 after its first step), and that gain is counted. One that runs out of steps may have up to 50 meV left. The size correction (after Kumagai and Oba) uses a static permittivity of 4.4 to 4.6 by axis. Of the structures in PBEsol, 72 began from random places, at charges of +3, +2, +1, 0, −1 and −2, and one of these came to no usable end. Where PBEsol left other forms near the best there, the lowest few were relaxed in r²SCAN too. Last, seven in PBEsol began from the best structure of a nearby charge. That stage, with its finds carried to nearby charges, lowered the first supercell's own state by 0.21 eV at +2, 0.43 eV at +1 and 0.32 eV at 0. Since the first supercell's size can decide between close structures, one more of them, at a charge of −1, was relaxed in r²SCAN in a larger one too. No clearly lower state came of that. After all that, five more structures were supplied, since other runs of ours suggested a lower state or a further stable charge. At +1 there was one from an earlier pass of this study, which only a hybrid had reached. At 0, −1, −2 and −3 there were four that we had reached by relaxations, at this charge or others, from a structure that a separate search of ours by DFT had found for the same defect in another supercell. Each was relaxed in r²SCAN in the first supercell and, if it was sound there, in the larger one, which decides. That lowered r²SCAN's own state by 0.60 eV at 0, 0.94 eV at −1, 1.85 eV at −2 and 1.95 eV at −3. At +1 it gave no clearly lower state that is counted in r²SCAN. Each form that we had reached so was also tried in PBEsol at any nearby charge where it seemed promising, and only the best were supplied.", "But for what was supplied, only its likeliest places and some random ones were calculated, so a lower one may have been missed.", "A guest that takes a host atom's site, and leaves that atom between the others, can count as this defect too, but the search often misses such forms. The values aren't compared with those of the two as separate defects, which may cost less.", "Only the nearest neighbours are listed, so longer bonds may be left out.", "Every value leaves out spin–orbit coupling, which in r²SCAN hardly changes the host's gap.", "The host was relaxed with its symmetry kept. On a coarser k-mesh that both codes took, VASP's gap with the supercell's PAW files differs from our DFT code's in HSE06 by −0.005 eV (−0.1%), and in DD-RSH-CAM by −0.001 eV (+0.0%).", "DD-RSH-CAM's share of exact exchange comes from the electronic permittivity in r²SCAN, and wasn't made self-consistent. Fitted to the screening in the random-phase approximation on r²SCAN's bands, its inverse range is 1.42 Å⁻¹.", "The search can still miss a lower structure. In 91 settled defects of a random sample, twelve further random starting structures at each charge that they held lowered the least energy at some Fermi level by over 0.1 eV in 11, in r²SCAN's first supercell. The median of those falls was 0.4 eV (17% of the gap), and the largest 1.9 eV. Counting unstable charges too, 27 of 424 states fell by over 0.1 eV. This record's values include no such further random structures.", "At a charge of +2, +1 and 0, the search's last stage replaced its earlier state, for a gain of under 0.5 eV. That earlier state could still be the lower in a larger supercell or a hybrid.", "To scale any error here, 0.1 eV is 1.3% of this crystal's gap in HSE06. The tests and other runs of ours that the methods' notes cite mostly used earlier builds of the programs."], "on r²SCAN": ["Aligned by the mean electrostatic potential, HSE06's valence-band top lies 0.89 eV below r²SCAN's, and its conduction-band bottom 0.30 eV above r²SCAN's, whose gap is 6.60 eV with the supercell's settings. Unless it is said below, a deep level stays put while those edges move, so its depth changes by that edge's shift.", "With r²SCAN, VASP also relaxed the states that are stable or nearly so in a larger supercell, of 162 atoms whose images lie 13.8 Å apart, and corrected them likewise. That changed their energies by +0.06 eV at +3, +0.20 eV at +2, −0.10 eV at +1, +0.03 eV at 0, +0.06 eV at −1, −0.18 eV at −2 and +0.14 eV at −3. The results include those changes, while the structures and the relaxation that follows a capture are the first cell's. Any other charge takes the change of the nearest one that was repeated. Counting from the valence-band top, the first cell alone gave (+3/+1) at 3.43 eV; (+1/0) at 5.22 eV; (0/−1) at 5.37 eV; (−1/−2) at 7.58 eV; (−2/−3) at 7.74 eV. A still larger cell might move (+1/0), (−1/−2) and the formation energy by up to as much again, either way.", "The level (+3/+1) takes more than one electron at once (negative U), and there the charge +2 lies 0.40 eV higher.", "At a charge of +3, it has 4 O at 1.80 Å. At a charge of +1, it has 4 O at 1.68 to 1.91 Å, and one Si atom has moved 1.6 Å away from it. At a charge of 0, with one unpaired electron and 52% of the atoms' spin on one Si, it has 4 O at 1.68 to 1.88 Å, and one Si atom has moved 2.9 Å away from it. At a charge of −1, it has 4 O at 1.69 to 1.86 Å, and one Si atom has moved 2.8 Å away from it. At a charge of −2, with one unpaired electron and 60% of the atoms' spin on one Si, it has 4 O at 1.73 Å, and one Si atom has moved 3.1 Å away from it.", "At a charge of −3 it or the atoms near it can rearrange, but the best such structure that was found misses being stable by 0.27 eV where it comes nearest: it has 4 O at 1.74 Å, and one Si atom has moved 2.9 Å away from it.", "From its element at 0 K, whatever else that would form, it costs 1.50 eV less.", "At a charge of +3 the defect can capture an electron from the conduction-band bottom, which frees 4.05 eV. The atoms then move, by 9.8 amu^½ Å in mass-weighted distance, and give 1.63 eV to phonons, so the emission peaks at 2.41 eV. Of that relaxation, 0.36 eV is the correction for the cell's size, mostly for the ions' polarisation beyond it. The motion and its forces are only those within the cell. By the forces that set off that motion, the phonons' mean energy is 41 meV. That makes the band 0.61 eV wide at half its height in the cold, and 0.75 eV at 300 K. The two states' parabolas cross 0.89 eV up, which is the classical barrier to capture without light. Any error in HSE06's gap passes into these energies. This capture is at the level (+3/+2), 3.74 eV above the valence-band top and 4.05 eV below the conduction-band bottom. That isn't among the levels above, since the state at a charge of +2 misses being stable by 0.40 eV where it comes nearest. In that state, with one unpaired electron and 54% of the atoms' spin on one Al, it has 4 O at 1.93 to 1.99 Å. Stiff modes rule the phonons' mean energy, and far softer ones the atoms' motion, so that Huang–Rhys factor can't be trusted. In our tests of an earlier version of this method in GaN, emission peaks were 0.15 to 0.9 eV too low, or 4 to 26% of its gap.", "At a charge of 0, −1 and −2 even the tetrahedra far from the defect turn, though they keep their bonds, so the energy there depends more than usual on the cell's size.", "O₂ is taken as no richer than at 1000 K and 1 bar, and all else is at 0 K. With the Fermi level less than 2.23 eV above the valence-band top its energy is below zero, so it would form until it had pushed the Fermi level back.", "The size correction reaches 4.4 eV in the first supercell, so the energy at a charge of +3, +2 and −3 is less sure. The charge 0 is stable by only 0.03 eV, which is within this method's error, so it may not be stable at all. HSE06 often makes so wide a gap too narrow, by a few tenths of an eV or, in the widest, by over 2 eV, so levels may lie further from one edge or both than is given, and one just inside the true gap may be missed. The edges' error also passes into the formation energies of charged states, and of those with a shallow or localised carrier.", "The chemical potentials rest on energies at 0 K in r²SCAN, by our DFT code, of the elements, the host and any competing phases, each relaxed within its symmetry and searched for lower magnetic states in small cells. Those phases were picked from lists of known and predicted crystals by earlier calculations and learned potentials' estimates, so one may have been missed. Unmeasured cells that seem to be only the host with a little of the guest weren't counted.", "Between the charges +3 and +1 this Al's Bader charge changes by only 0.01 e, so the carriers that make that difference probably lie mostly on the host's atoms.", "Between the charges +1 and −2 this Al's Bader charge changes by only 0.01 e, so the carriers that make that difference probably lie mostly on the host's atoms.", "At a charge of 0, −1 and −2 it has in effect taken one Si's site in the first supercell, so the atom without a site is the host's."], "on HSE06": ["Our DFT code then relaxed the perfect cell and 18 of the defect's structures in HSE06, on the same lattice. The perfect cell's atoms moved by up to 0.01 Å, which gained 0.03 eV, and the defect's structures were given the same moves beforehand. The valence-band top and the gap of 7.82 eV are HSE06's by our DFT code for the crystal's own cell, whose atoms were relaxed likewise, but on a k-mesh and with its symmetry kept. That widened the gap by 0.03 eV.", "At each structure's end our DFT code searched for a lower electronic state, with the net spin free. The atoms were held in that search, so it can miss a state that is lower only once they have moved. For the states that count it found none more than 0.03 eV lower.", "At a charge of +2 the defect was also relaxed from the structure and spin that it has in DD-RSH-CAM, which gave no clearly lower state that it holds tightly. At a charge of +1 the defect was also relaxed from the structure and spin that it has in DD-RSH-CAM, which gave a lower state than it had until then. At a charge of 0 the defect was also relaxed from the structure and spin that it has in DD-RSH-CAM, which gave no clearly lower state that it holds tightly. At a charge of −1 the defect was also relaxed from the structure and spin that it has in DD-RSH-CAM, which gave no clearly lower state that it holds tightly. At a charge of −2 the defect was also relaxed from the structure and spin that it has in DD-RSH-CAM, which gave no clearly lower state that it holds tightly. At a charge of −3 the defect was also relaxed from the structure and spin that it has in DD-RSH-CAM, which gave no clearly lower state that it holds tightly. Last, this hybrid relaxed the defect straight from each supplied structure. At 0, −1, −2 and −3 that gave the state that counts, whose gain on relaxing is from there. At +1 that gave no clearly lower state that is counted.", "With r²SCAN, VASP also relaxed the states that are stable or nearly so in a larger supercell, of 162 atoms whose images lie 13.8 Å apart, and corrected them likewise. That changed their energies by +0.06 eV at +3, +0.20 eV at +2, −0.10 eV at +1, +0.03 eV at 0, +0.06 eV at −1, −0.18 eV at −2 and +0.14 eV at −3. HSE06 wasn't run in that cell, and its energies at those charges are given the same changes. A still larger cell might move a level by up to as much again, either way. Any other charge takes the change of the nearest one that was repeated.", "As the Fermi level rises through the gap, the defect's charge goes from +3 to +1, then −1, then −2. (+3/+1) lies 3.35 eV above the valence-band top and 4.47 eV below the conduction-band bottom. It takes more than one electron at once, but there the charge 0 lies 0.08 eV higher, so near that a negative U isn't shown. (−1/−2) lies 7.41 eV above the valence-band top and 0.41 eV below the conduction-band bottom.", "Counting from the valence-band top, the study from r²SCAN's energies, in HSE06's gap of 7.79 eV on r²SCAN's structure, has (+3/+1) at 3.35 eV; (+1/0) at 5.35 eV; (0/−1) at 5.40 eV; (−1/−2) at 7.34 eV.", "At a charge of +3, it has 4 O at 1.80 Å. At a charge of +1, it has 4 O at 1.67 to 1.90 Å, and one Si atom has moved 1.6 Å away from it. At a charge of −1, it has 4 O at 1.69 to 1.86 Å, and one Si atom has moved 2.8 Å away from it. At a charge of −2, with one unpaired electron and 56% of the atoms' spin on one Si, it has 4 O at 1.73 Å, and one Si atom has moved 3.1 Å away from it.", "At a charge of −3 it can rearrange, but the best such structure that was found misses being stable by 0.28 eV where it comes nearest: it has 4 O at 1.73 Å, and one Si atom has moved 2.8 Å away from it.", "The defect's own relaxation in HSE06 gained 0.01 eV at +3, 0.01 eV at +2, 0.02 eV at +1, 0.02 eV at 0, 0.03 eV at −1, 0.02 eV at −2 and 0.02 eV at −3.", "The following capture's numbers are only for information, and aren't settled, since one of its two states isn't counted as stable. At a charge of +3 the defect can capture an electron from the conduction-band bottom, which frees 4.03 eV. The atoms then move, by 9.7 amu^½ Å in mass-weighted distance, and give 1.70 eV to phonons, so the emission peaks at 2.33 eV. Of that relaxation, 0.35 eV is the correction for the cell's size, mostly for the ions' polarisation beyond it. The motion and its forces are only those within the cell. By the forces that set off that motion, the phonons' mean energy is 46 meV, and so the Huang–Rhys factor is 37. That makes the band 0.66 eV wide at half its height in the cold, and 0.78 eV at 300 K. The two states' parabolas cross 0.80 eV up, which is the classical barrier to capture without light. Any error in HSE06's gap passes into these energies. This capture is at the level (+3/+2), 3.80 eV above the valence-band top and 4.03 eV below the conduction-band bottom. That isn't among the levels above, since the state at a charge of +2 misses being stable by 0.44 eV where it comes nearest. In that state, with one unpaired electron and 53% of the atoms' spin on one Al, it has 4 O at 1.92 to 1.98 Å.", "At a charge of −1 and −2 even the tetrahedra far from the defect turn, though they keep their bonds, so the energy there depends more than usual on the cell's size.", "HSE06 often makes so wide a gap too narrow, by a few tenths of an eV or, in the widest, by over 2 eV, so levels may lie further from one edge or both than is given, and one just inside the true gap may be missed.", "At a charge of −1 and −2 it has in effect taken one Si's site in the first supercell, so the atom without a site is the host's."], "on DD-RSH-CAM": ["Our DFT code then relaxed the perfect cell and 16 of the defect's structures in DD-RSH-CAM, on the same lattice. The perfect cell's atoms moved by up to 0.10 Å, which gained 1.05 eV, and the defect's structures were given the same moves beforehand. The valence-band top and the gap of 10.96 eV are DD-RSH-CAM's by our DFT code for the crystal's own cell, whose atoms were relaxed likewise, but on a k-mesh and with its symmetry kept. That widened the gap by 0.13 eV. DD-RSH-CAM's share of exact exchange falls from 100% at short range to 42% at long range, which is the inverse of the crystal's electronic permittivity, and is half way between at 0.3 Å.", "At each structure's end our DFT code searched for a lower electronic state, with the net spin free. The atoms were held in that search, so it can miss a state that is lower only once they have moved. For the states that count it found none more than 0.03 eV lower.", "At a charge of +2 the defect was also relaxed from the structure and spin that it has in HSE06, which gave no clearly lower state that it holds tightly. At a charge of +1 the defect was also relaxed from the structure and spin that it has in HSE06, which gave no clearly lower state that it holds tightly. At a charge of 0 the defect was also relaxed from the structure and spin that it has in HSE06, which gave no clearly lower state that it holds tightly. At a charge of −1 the defect was also relaxed from the structure and spin that it has in HSE06, which gave no clearly lower state that it holds tightly. Last, this hybrid relaxed the defect straight from each supplied structure. At 0, −1, −2 and −3 that gave the state that counts, whose gain on relaxing is from there. At +1 that gave no clearly lower state that is counted.", "With r²SCAN, VASP also relaxed the states that are stable or nearly so in a larger supercell, of 162 atoms whose images lie 13.8 Å apart, and corrected them likewise. That changed their energies by +0.06 eV at +3, +0.20 eV at +2, −0.10 eV at +1, +0.03 eV at 0, +0.06 eV at −1, −0.18 eV at −2 and +0.14 eV at −3. DD-RSH-CAM wasn't run in that cell, and its energies at those charges are given the same changes. A still larger cell might move a level by up to as much again, either way. Any other charge takes the change of the nearest one that was repeated. But the hybrid's state takes +0.05 eV at +1 instead, which is r²SCAN's change for another of its structures or spins.", "As the Fermi level rises through the gap, the defect's charge goes from +3 to +1, then 0, then −1, then −2, then −3. (+3/+1) lies 5.54 eV above the valence-band top and 5.43 eV below the conduction-band bottom. It takes more than one electron at once (negative U), and there the charge +2 lies 0.20 eV higher. (+1/0) lies 7.33 eV above the valence-band top and 3.64 eV below the conduction-band bottom. (0/−1) lies 7.66 eV above the valence-band top and 3.31 eV below the conduction-band bottom. (−1/−2) lies 9.60 eV above the valence-band top and 1.37 eV below the conduction-band bottom. (−2/−3) lies 10.82 eV above the valence-band top and 0.15 eV below the conduction-band bottom.", "Counting from the valence-band top, the study from r²SCAN's energies, in HSE06's gap of 7.8 eV, has (+3/+1) at 3.35 eV; (+1/0) at 5.35 eV; (0/−1) at 5.40 eV; (−1/−2) at 7.34 eV. That puts (+3/+1) 4.45 eV, (+1/0) 2.44 eV, (0/−1) 2.39 eV and (−1/−2) 0.46 eV below HSE06's conduction-band bottom.", "At a charge of +3, it has 4 O at 1.78 Å. At a charge of +1, it has 4 O at 1.65 to 1.92 Å, and one Si atom has moved 1.4 Å away from it. At a charge of 0, with one unpaired electron and 55% of the atoms' spin on one Si, it has 4 O at 1.67 to 1.87 Å, and one Si atom has moved 2.9 Å away from it. At a charge of −1, it has 4 O at 1.68 to 1.83 Å, and one Si atom has moved 2.9 Å away from it. At a charge of −2, with one unpaired electron and 57% of the atoms' spin on one Si, it has 4 O at 1.71 Å, and one Si atom has moved 3.2 Å away from it.", "The defect's own relaxation in DD-RSH-CAM gained 0.11 eV at +3, 0.26 eV at +2, 0.40 eV at +1, 0.46 eV at 0, 0.52 eV at −1, 0.38 eV at −2 and 0.51 eV at −3.", "The following capture's numbers are only for information, and aren't settled, since one of its two states isn't counted as stable. At a charge of +2 the defect can capture an electron from the conduction-band bottom, which frees 5.63 eV. Of that relaxation, 0.34 eV is the correction for the cell's size, mostly for the ions' polarisation beyond it. The motion and its forces are only those within the cell. Any error in DD-RSH-CAM's gap passes into these energies. So this capture's relaxation may include a step from one well to another, which one pair of parabolas doesn't describe, and no phonon energy, Huang–Rhys factor, barrier or width is given. This capture is at the level (+2/+1), 5.33 eV above the valence-band top and 5.63 eV below the conduction-band bottom. That isn't among the levels above, since the state at a charge of +2 misses being stable by 0.20 eV where it comes nearest. In that state, with one unpaired electron and 54% of the atoms' spin on one Al, it has 4 O at 1.89 to 1.93 Å.", "At a charge of 0, −1, −2 and −3 even the tetrahedra far from the defect turn, though they keep their bonds, so the energy there depends more than usual on the cell's size. That near the conduction-band bottom, and at so high a charge, (−2/−3) may not lie in the gap at all, given the error of the correction for the cell's size.", "In our tests on oxides of Zn, Cd or main-group metals, DD-RSH-CAM's gap was usually wider than the measured one, in nine of them by 0.7 eV on average. So this gap may be too wide, and levels may lie nearer one edge or both than is given.", "At a charge of 0, −1, −2 and −3 it has in effect taken one Si's site in the first supercell, so the atom without a site is the host's."]}, "run_times": ["HSE06 single point, with a search for lower states, in our DFT code, 2 runs (72 to 73 atoms): 12 s each on one H200.", "HSE06 relaxation, with a search for lower states, in our DFT code, 11 runs (72 to 73 atoms): 12 to 29 s each on one H200.", "HSE06 band edges of the host in our DFT code (9 atoms): 10 s on 16 vCPUs (AMD EPYC).", "HSE06 relaxation of the host's own cell in our DFT code (9 atoms): 19 s on 8 vCPUs (AMD EPYC).", "HSE06 band edges of the host in our DFT code (9 atoms): 29 s on 8 vCPUs (Intel Xeon).", "HSE06 relaxation, with a search for lower states, in our DFT code, 7 runs (73 atoms): 13 to 27 s each on one H100.", "DD-RSH-CAM single point, with a search for lower states, in our DFT code (72 atoms): 22 s on one H200.", "DD-RSH-CAM relaxation, with a search for lower states, in our DFT code, 8 runs (72 to 73 atoms): 17 to 60 s each on one H200.", "DD-RSH-CAM band edges of the host in our DFT code (9 atoms): 22 s on 16 vCPUs (AMD EPYC).", "DD-RSH-CAM relaxation of the host's own cell in our DFT code (9 atoms): 56 s on 8 vCPUs (AMD EPYC).", "DD-RSH-CAM band edges of the host in our DFT code (9 atoms): 30 s on 8 vCPUs (AMD EPYC).", "DD-RSH-CAM relaxation, with a search for lower states, in our DFT code, 10 runs (72 to 73 atoms): 21 to 42 s each on one H100.", "HSE06 relaxation, with a search for lower states, in our DFT code, 2 runs (73 atoms): 162 to 384 s each on 8 vCPUs (AMD EPYC, Intel Xeon).", "DD-RSH-CAM relaxation, with a search for lower states, in our DFT code (73 atoms): 360 s on 8 vCPUs (AMD EPYC).", "DD-RSH-CAM single point, with a search for lower states, in our DFT code (73 atoms): 103 s on 8 vCPUs (AMD EPYC).", "HSE06 single point of a reference in our DFT code (1 atoms): 11 s on 8 vCPUs (AMD EPYC).", "r²SCAN single point, with a search for lower states, in our DFT code, 6 runs (72 to 73 atoms): 28 to 79 s each on 8 vCPUs (AMD EPYC, AMD EPYC 9755, Intel Xeon).", "r²SCAN single point of a reference in our DFT code (1 atoms): 3 s on 8 vCPUs (AMD EPYC).", "G₀W₀ of the host in our DFT code (9 atoms): 6 s on 16 vCPUs (AMD EPYC).", "G₀W₀ of a doped supercell in our DFT code, 3 runs (73 atoms): 35 to 146 s each on 16 vCPUs (AMD EPYC, Intel Xeon 6975P-C)."]}